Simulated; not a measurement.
{"formula": "LaAtCl2", "space_group": "P2_1/m", "property": "spin–orbit splittings at the band edges", "method": {"name": "r²SCAN with spin–orbit coupling", "program": "dft", "known_error": "In our tests on 11 semiconductors with no atom heavier than tellurium, r²SCAN's split-off energies were typically 5% under the measured ones (in Carrier and Wei, arXiv:cond-mat/0403409), while its gaps are usually too narrow, and its spin splittings have had only one test against measurement (Sakano et al., arXiv:1205.3005)."}, "notes": ["The bands, and so the gap, were made self-consistent with spin–orbit coupling, with no atom moved.", "The crystal has an inversion, which with time reversal keeps every level twofold, so no band's spins are split.", "The remaining notes are on the crystal's structure and ground state.", "Nearly all the compounds of At from which the hull is built are copies of like elements' compounds, so a missing competing phase is likelier than usual.", "Spin–orbit coupling, left out unless a result names it, is strong in At. In our r²SCAN tests it raised four astatides' formation energies by 0.2 eV per At atom, lowered KAtF₄'s by as much, and narrowed the astatides' gaps by up to 0.9 eV.", "The gap of a halide in r²SCAN+rVV10 is typically 25 to 35% too narrow, by our tests.", "With spin–orbit coupling a gap in r²SCAN+rVV10 is usually too narrow, so it needn't be nearer the real one than the gap without."], "caution": "Some of these results are doubtful; see the notes after them.", "values": {"r²SCAN_gap_without_the_coupling_eV": 2.7, "r²SCAN_gap_with_the_coupling_eV": 2.03, "valence_top_at": "Γ", "conduction_bottom_at": "Γ", "valence_spin_splitting_meV": 0, "valence_spin_splitting_coefficient_α_eV_Å": 0, "conduction_spin_splitting_meV": 0, "conduction_spin_splitting_coefficient_α_eV_Å": 0}, "structure": {"cell": {"a": 7.256, "b": 4.503, "c": 8.035, "beta": 112.88}, "sites": [["La", "2e", 0.1772, 0.25, 0.3427], ["At", "2e", 0.74, 0.25, 0.9385], ["Cl", "2e", 0.0908, 0.25, 0.6724], ["Cl", "2e", 0.6094, 0.25, 0.4209]], "relaxed_in": "r²SCAN+rVV10", "starting_structure": "a guess, made by putting other elements into another crystal's structure, with its cell estimated from like compounds, by learned potentials and a fit to DFT's volumes"}, "ground_state": {"method": "r²SCAN+rVV10", "program": "dft", "energy_above_hull_meV_per_atom": 0, "magnetic_order": "none"}, "notes_on_the_results": {"notes": ["Without the coupling, the valence edge at Γ has three levels within 498 meV. With it, the second pair of levels there lies 395 meV lower than the first, and the third 1.25 eV lower. The closest fit to one threefold level has a split-off energy of 988 meV. That doesn't count as a value, since levels so far apart may be unrelated, and fit by chance.", "Without the coupling, the conduction edge isn't a threefold level that lies clear of the other bands, so it gets no split-off energy."]}, "run_times": {"this_property": ["r²SCAN single point, 2 runs (8 atoms): 13 s (40 k-points) and 45 s (160 k-points) on 4 vCPUs (Intel Xeon).", "r²SCAN single point with band energies, 2 runs (8 atoms, 40 k-points): 24 s (bands at 25 k-points) and 35 s (bands at 100 k-points) on 4 vCPUs (Intel Xeon).", "r²SCAN+SOC single point with band energies (8 atoms, 40 k-points, with a search for the band edges over many further k-points): 4.5 min on 16 vCPUs (Intel Xeon).", "Together these used 80 vCPU-minutes."]}}